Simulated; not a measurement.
{"formula": "YOs2", "space_group": "P6_3/mmc", "property": "magnetic order and moments", "units": {"net spin moment": "μB per formula unit", "spin moment of Os": "μB"}, "notes": ["An atom's calculated moment is the spin within a sphere whose radius is about 0.4 of its shortest bond. That isn't what is measured: in an ionic crystal it leaves out part of the ion's spin, a tenth in one test. So no difference from a measured moment is worked out.", "A ground state's magnetic order is among collinear orders.", "A ground state's net spin moment is of the spins alone.", "A ground state's spin moment of Os is of the spin within an atomic sphere.", "A hybrid's magnetic order is among a few collinear orders from r²SCAN's search.", "The starting structure is a calculated one from the Materials Project, with 12 atoms in the primitive cell.", "Each ground state has the lowest of a few collinear magnetic orders, which needn't be the real crystal's.", "A method without structure_from relaxed the crystal itself. Its time sums all of its runs on this crystal, with any search of magnetic orders. A method with structure_from starts from that ground state, whose runs its time leaves out, and so does one with relaxed_again_from, which then relaxes the crystal by its own method. Runs on elements and free atoms, which many crystals share, are mostly left out too. Machines differ, so like runs' times can differ severalfold. K-points are counted before symmetry."], "calculated": {"the local density approximation": [{"method": "LDA", "program": "our DFT code", "values": {"magnetic order": "none", "net spin moment": 0.0, "spin moment of Os": 0.0}, "vCPU_hours": 0.56, "longest_run": "Our DFT code, LDA single point (12 atoms, 196 k-points, spin-polarised, light settings): 64 s on 4 vCPUs (Intel Xeon)"}], "GGAs": [{"method": "BLYP", "program": "our DFT code", "values": {"magnetic order": "none", "net spin moment": 0.0, "spin moment of Os": 0.0}, "vCPU_hours": 0.84, "longest_run": "Our DFT code, BLYP single point (12 atoms, 196 k-points, spin-polarised, light settings): 54 s on 4 vCPUs (Intel Xeon)"}, {"method": "PBE", "program": "VASP 6.6.1", "values": {"magnetic order": "none", "net spin moment": 0.0, "spin moment of Os": 0.0}}, {"method": "PBE", "program": "our DFT code", "values": {"magnetic order": "none", "net spin moment": 0.0, "spin moment of Os": 0.0}, "vCPU_hours": 0.78, "longest_run": "Our DFT code, PBE single point (12 atoms, 196 k-points, spin-polarised, light settings): 48 s on 4 vCPUs (Intel Xeon)"}, {"method": "PBEsol", "program": "our DFT code", "values": {"magnetic order": "none", "net spin moment": 0.0, "spin moment of Os": 0.0}, "vCPU_hours": 0.73, "longest_run": "Our DFT code, PBEsol single point (12 atoms, 196 k-points, spin-polarised, light settings): 61 s on 4 vCPUs (Intel Xeon)"}, {"method": "PBEsol", "program": "VASP 6.6.1", "values": {"magnetic order": "none", "net spin moment": 0.0, "spin moment of Os": 0.0}}, {"method": "revPBE", "program": "our DFT code", "values": {"magnetic order": "none", "net spin moment": 0.0, "spin moment of Os": 0.0}, "vCPU_hours": 0.65, "longest_run": "Our DFT code, revPBE single point (12 atoms, 196 k-points, spin-polarised, light settings): 40 s on 4 vCPUs (Intel Xeon)"}, {"method": "RPBE", "program": "our DFT code", "values": {"magnetic order": "none", "net spin moment": 0.0, "spin moment of Os": 0.0}, "vCPU_hours": 0.76, "longest_run": "Our DFT code, RPBE single point (12 atoms, 196 k-points, spin-polarised, light settings): 46 s on 4 vCPUs (AMD EPYC)"}], "GGAs with dispersion forces": [{"method": "BEEF-vdW", "program": "VASP 6.6.1", "values": {"magnetic order": "none", "net spin moment": 0.0, "spin moment of Os": 0.0}}, {"method": "optB86b-vdW", "program": "VASP 6.6.1", "values": {"magnetic order": "none", "net spin moment": 0.0, "spin moment of Os": 0.0}}, {"method": "PBE+D3", "program": "our DFT code", "values": {"magnetic order": "none", "net spin moment": 0.0, "spin moment of Os": 0.0}, "vCPU_hours": 0.7, "longest_run": "Our DFT code, PBE+D3 single point (12 atoms, 196 k-points, spin-polarised, light settings): 59 s on 4 vCPUs (Intel Xeon)"}, {"method": "rev-vdW-DF2", "program": "VASP 6.6.1", "values": {"magnetic order": "none", "net spin moment": 0.0, "spin moment of Os": 0.0}}, {"method": "revPBE+D3", "program": "our DFT code", "values": {"magnetic order": "none", "net spin moment": 0.0, "spin moment of Os": 0.0}, "vCPU_hours": 0.76, "longest_run": "Our DFT code, revPBE+D3 single point (12 atoms, 196 k-points, spin-polarised, light settings): 69 s on 4 vCPUs (Intel Xeon)"}, {"method": "rVV10", "program": "VASP 6.6.1", "values": {"magnetic order": "none", "net spin moment": 0.0, "spin moment of Os": 0.0}}, {"method": "vdW-DF-cx", "program": "VASP 6.6.1", "values": {"magnetic order": "none", "net spin moment": 0.0, "spin moment of Os": 0.0}}, {"method": "vdW-DF2", "program": "VASP 6.6.1", "values": {"magnetic order": "none", "net spin moment": 0.0, "spin moment of Os": 0.0}}, {"method": "vdW-DF3-opt2", "program": "VASP 6.6.1", "values": {"magnetic order": "none", "net spin moment": 0.0, "spin moment of Os": 0.0}}], "meta-GGAs": [{"method": "LAK", "program": "VASP 6.6.1", "qualified_as": {"magnetic order": "undecided"}, "values": {"magnetic order": "ferromagnetic", "net spin moment": 0.71, "spin moment of Os": 0.54}}, {"method": "MS2", "program": "VASP 6.6.1", "values": {"magnetic order": "none", "net spin moment": 0.0, "spin moment of Os": 0.0}}, {"method": "revTPSS", "program": "VASP 6.6.1", "values": {"magnetic order": "none", "net spin moment": 0.0, "spin moment of Os": 0.0}}, {"method": "r²SCAN", "program": "our DFT code", "values": {"magnetic order": "none", "net spin moment": 0.0, "spin moment of Os": 0.0}, "vCPU_hours": 1.0, "longest_run": "Our DFT code, r²SCAN single point (12 atoms, 196 k-points, spin-polarised, light settings): 38 s on 4 vCPUs (AMD EPYC)"}, {"method": "r²SCAN", "program": "VASP 6.6.1", "values": {"magnetic order": "none", "net spin moment": 0.0, "spin moment of Os": 0.0}}, {"method": "r²SCAN", "program": "ABINIT 10.8.3", "values": {"magnetic order": "none", "net spin moment": 0.0, "spin moment of Os": 0.0}}, {"method": "r²SCAN+D3", "program": "our DFT code", "values": {"magnetic order": "none", "net spin moment": 0.0, "spin moment of Os": 0.0}, "vCPU_hours": 1.1, "longest_run": "Our DFT code, r²SCAN+D3 single point (12 atoms, 196 k-points, spin-polarised, light settings): 62 s on 4 vCPUs (Intel Xeon)"}, {"method": "r²SCAN+D4", "program": "our DFT code", "values": {"magnetic order": "none", "net spin moment": 0.0, "spin moment of Os": 0.0}, "vCPU_hours": 1.1, "longest_run": "Our DFT code, r²SCAN+D4 single point (12 atoms, 196 k-points, spin-polarised, light settings): 64 s on 4 vCPUs (Intel Xeon)"}, {"method": "r²SCAN+rVV10", "program": "our DFT code", "values": {"magnetic order": "none", "net spin moment": 0.0, "spin moment of Os": 0.0}, "vCPU_hours": 1.4, "longest_run": "Our DFT code, r²SCAN+rVV10 relaxation (12 atoms, 245 k-points, spin-polarised, 6 steps): 34 s on 16 vCPUs (Intel Xeon)"}, {"method": "SCAN", "program": "VASP 6.6.1", "values": {"magnetic order": "none", "net spin moment": 0.0, "spin moment of Os": 0.0}}], "hybrid functionals": [{"method": "B3LYP", "program": "our DFT code", "qualified_as": {"magnetic order": "its energy against the other sort of order wasn't established"}, "values": {"magnetic order": "ferromagnetic", "net spin moment": 0.48, "spin moment of Os": 0.26}, "vCPU_hours": 8.5, "longest_run": "Our DFT code, B3LYP relaxation (12 atoms, 75 k-points, spin-polarised, 7 steps): 12 min on 16 vCPUs (AMD EPYC)"}, {"method": "HSE06", "program": "our DFT code", "qualified_as": {"magnetic order": "its energy against the other sort of order wasn't established"}, "values": {"magnetic order": "ferromagnetic", "net spin moment": 0.3, "spin moment of Os": 0.19}, "vCPU_hours": 9.1, "longest_run": "Our DFT code, HSE06 relaxation (12 atoms, 75 k-points, spin-polarised, 8 steps): 16 min on 16 vCPUs (Intel Xeon)"}, {"method": "HSE06+D3", "program": "our DFT code", "qualified_as": {"magnetic order": "its energy against the other sort of order wasn't established"}, "values": {"magnetic order": "ferromagnetic", "net spin moment": 0.3, "spin moment of Os": 0.18}, "vCPU_hours": 8.8, "longest_run": "Our DFT code, HSE06+D3 relaxation (12 atoms, 75 k-points, spin-polarised, 8 steps): 21 min on 16 vCPUs (Intel Xeon)"}, {"method": "HSEsol", "program": "our DFT code", "qualified_as": {"magnetic order": "its energy against the other sort of order wasn't established"}, "values": {"magnetic order": "ferromagnetic", "net spin moment": 0.29, "spin moment of Os": 0.17}, "vCPU_hours": 7.7, "longest_run": "Our DFT code, HSEsol relaxation (12 atoms, 75 k-points, spin-polarised, 7 steps): 10 min on 16 vCPUs (Intel Xeon)"}, {"method": "PBE0", "program": "our DFT code", "values": {"magnetic order": "none", "net spin moment": 0.0, "spin moment of Os": 0.0}, "vCPU_hours": 6.5, "longest_run": "Our DFT code, PBE0 relaxation (12 atoms, 75 k-points, spin-polarised, 6 steps): 7.2 min on 16 vCPUs (AMD EPYC)"}, {"method": "r²SCAN0", "program": "our DFT code", "qualified_as": {"magnetic order": "its energy against the other sort of order wasn't established"}, "values": {"magnetic order": "ferromagnetic", "net spin moment": 0.36, "spin moment of Os": 0.27}, "vCPU_hours": 7.5, "longest_run": "Our DFT code, r²SCAN0 relaxation (12 atoms, 75 k-points, spin-polarised, 6 steps): 9.1 min on 16 vCPUs (AMD EPYC)"}, {"method": "r²SCANh", "program": "our DFT code", "qualified_as": {"magnetic order": "its energy against the other sort of order wasn't established"}, "values": {"magnetic order": "ferromagnetic", "net spin moment": 0.47, "spin moment of Os": 0.26}, "vCPU_hours": 4.5, "longest_run": "Our DFT code, r²SCANh relaxation (12 atoms, 75 k-points, spin-polarised, 5 steps): 4.5 min on 16 vCPUs (AMD EPYC)"}]}, "without_a_value": [{"methods": ["HSE06 in VASP"], "why": "It gave no result. The cell is over our size limit for HSE06 in VASP, which counts its volume, electrons and k-points."}, {"methods": ["AM05 in VASP"], "why": "Our set-up doesn't run it."}, {"methods": ["optB88-vdW in VASP"], "why": "Our set-up doesn't run it."}, {"methods": ["r²SCAN-L in VASP"], "why": "Our set-up doesn't run it."}, {"methods": ["OFR2 in VASP"], "why": "Our set-up doesn't run it."}]}